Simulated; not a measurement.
{"formula": "Ba2ZnSb2", "space_group": "Cmc2_1", "property": "effective masses", "method": {"name": "r²SCAN+rVV10 without spin–orbit coupling or phonons, as the bare bands' conductivity masses, averaged over each edge's carriers at 300 K", "program": "The DFT code and BoltzTraP2 26.3.1", "known_error": "In our tests against HSE06 with spin–orbit coupling, r²SCAN's mean masses were 8% off for the electrons of 12 semiconductors and 13% off for the holes of nine, which were mostly too light."}, "notes": ["A carrier's mass is the harmonic mean over directions.", "The distance to the next band is the least at one k-point, among the states within 0.1 eV of the edge.", "Spin–orbit coupling on its heavy atoms can change the masses markedly.", "The remaining notes are on the crystal's structure and ground state.", "Without spin–orbit coupling, a narrow gap in r²SCAN+rVV10 of a compound of Sb, Te, Hg or Tl can be too wide as well as too narrow.", "With spin–orbit coupling a gap in r²SCAN+rVV10 is usually too narrow, so it needn't be nearer the real one than the gap without."], "structure": {"cell": {"a": 4.772, "b": 17.942, "c": 8.403}, "sites": [["Ba", "4a", 0, 0.0328, 0], ["Ba", "4a", 0, 0.2096, 0.3168], ["Zn", "4a", 0, 0.4134, 0.1423], ["Sb", "4a", 0, 0.1607, 0.7083], ["Sb", "4a", 0, 0.4373, 0.7944]], "relaxed_in": "r²SCAN+rVV10", "starting_structure": "a calculated one from the Alexandria database"}, "values": {"electron_mass_mₑ": 0.34, "electron_masses_by_direction_mₑ": {"along a": 0.22, "along c": 0.4, "along b": 0.54}, "electron_density_of_states_mass_mₑ": 0.43, "effective_density_of_conduction_states_at_300_K_per_cm3": 7.2e+18, "conduction_bottom_at": "Γ", "distance_to_the_next_conduction_band_eV": 0.59, "hole_mass_mₑ": 0.34, "hole_masses_by_direction_mₑ": {"along a": 0.16, "along b": 0.6, "along c": 0.85}, "hole_density_of_states_mass_mₑ": 0.4, "effective_density_of_valence_states_at_300_K_per_cm3": 6.4e+18, "valence_top_at": "Γ", "distance_to_the_next_valence_band_eV": 0.13}, "ground_state": {"method": "r²SCAN+rVV10", "program": "dft", "energy_above_hull_meV_per_atom": 61, "magnetic_order": "none"}, "notes_on_the_results": {"notes": ["The remaining notes are on the crystal's structure and ground state.", "The crystal lies 61 meV per atom above another structure of this formula, a measured one (COD 4315626) in space group Ibam."]}, "run_times": {"this_property": ["r²SCAN+rVV10 single point with band energies, 6 runs (10 atoms, 80 k-points): from 12 s (bands at 37 k-points) to 30 s (bands at 320 k-points) on 16 vCPUs (AMD EPYC), summing to 2.0 min.", "BoltzTraP2, band interpolation and Boltzmann transport (10 atoms, 5 bands, 514 irreducible k-points): 10 s on 4 vCPUs (AMD EPYC).", "Together these used 33 vCPU-minutes."]}}